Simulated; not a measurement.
{"film": "amorphous In–Ga–Zn oxide (In:Ga:Zn = 2:1:2)", "defect": "one added H", "method": "Plane-wave PAW DFT in VASP 6.6.1, with the potentials In_d, Ga_d_GW, Zn, O and H, at 450 eV, in a periodic amorphous cell of about 72 metal atoms, made self-consistent at the one k-point (¼, ¼, ¼). Each run begins with a rough one in PBEsol, which in a charged cell gives a BRMIX warning, as it starts from neutral atoms. Every run is a single point at a structure that r²SCAN relaxed in our DFT code, in a cell that a learned potential had quenched. A defect's structure is a minimum from a search about one site. It needn't be the lowest there, nor its charge the stable one. The cell has one defect for about 100 O, and a uniform background cancels any charge. Its O are matched to the perfect film's by the least movement, which also names any vacant site, and a distance from the defect is from the nearest of that site and its H. r²SCAN and LAK are meta-GGAs, and HSE06 is a screened hybrid. A shift is a core electron's binding energy, as XPS sees it, less its element's mean in the perfect cell. An initial-state shift has no hole, and is that of the depth of r²SCAN's 1s level, for the metals too. A shift with the hole comes from the cost in total energy of taking an electron from one atom's O 1s, In 3d, Ga 2p or Zn 2p shell and out of the cell, while the valence electrons relax, without spin, and the atoms and the other core electrons are held. That cost less the 1s level's depth is set against its mean over eight O, or two atoms of that metal, drawn at random from the perfect cell, and the difference is added to the initial-state shift. A defect's cell is aligned with the perfect one on the levels of the half of the atoms that lie furthest from the defect. The atoms described are any hydroxyl's O, the nearest metal to any H on metal and, where electrons are trapped, the nearby metal or pair of metals whose spheres gain most s electrons in r²SCAN. Beside an H, those must also match the metals that hold the electrons in our DFT code. If that leaves no O or no metal, the most changed one is added, which is that within 4 Å whose 1s level the defect moves most, up or down. In, Ga and Zn count as bonded to O within 2.65, 2.35 and 2.5 Å, and to H within 2.45, 2.2 and 2.25, and H to O within 1.3.", "film's_making": "The film is modelled by 7 cubic, periodic and stoichiometric cells of 161 atoms, with no surface and no hydrogen of their own. A learned potential cooled each from a melt, at 10 K/ps from 1,900 to 700 K, at no pressure. 1 more of this film's cells was dropped for beginning to crystallise. r²SCAN relaxed the cells to zero pressure, though a cube keeps a shear stress of about 1 GPa, and aged them: it put a vacancy (neutral, and +2) or a proton at each O, or a hydride beside each metal atom, relaxed, undid that and relaxed again, and kept any form that was over 0.04 eV lower with no O–O or metal–metal bond. A wider search can still find lower ones. A sputtered or ALD film isn't made so, and its structure may differ.", "known_errors": "An initial-state shift can have the wrong sign beside a defect: in our first 450 or so defects, r²SCAN's hole added 0.4 to 1.0 eV at a hydroxyl, and took 0.3 to 1.0 eV from a metal with trapped electrons, 0.2 ± 0.1 from a hydride's metal and 0.1 ± 0.2 from an O beside a vacancy. Beside a charged defect that was alone, with no free carriers, the shifts would be roughly 0.2 eV higher for each positive charge and lower for each negative one, which can be 100% of them, and that isn't added. The few drawn atoms leave the zero of the shifts with a hole unsure by about 0.04 eV, or 8% of a shift of 0.5 eV. In five defects' cells, a cutoff of 600 eV or four k-points moved r²SCAN's shifts by at most 0.01 eV, or 2% of their mean size. Between gases, such shifts were within about 5% of those of PySCF with all electrons, though each metal had only two or three gases. No larger cell was tried, and no second code has repeated a film.", "lab_check": "Against hydroxyls' measured O 1s shifts in eight crystalline hydroxides and oxyhydroxides, r²SCAN's were 14% (0.16 eV) off on average, mostly too small, which passes our bar of 25%. LAK's and HSE06's were 12% off. In amorphous InGaZnO₄, ZnGa₂O₄ and ZnAl₂O₄, seven separations of O 1s from a metal's line, less the same in that metal's own oxide, were 92% (0.23 eV) off in r²SCAN, which misses that bar, though the sources themselves scatter by 0.1 to 0.3 eV. The shifts of metal–metal bonds in GaSe and InSe had the right sign and were 33% too small, but are too few for a test. No shift at a vacancy or a hydride was checked.", "series": "XPS shifts: added H atoms in amorphous In–Ga–Zn oxide (In:Ga:Zn = 2:1:2)", "cell": {"name": "cell 1, site 93", "atoms_with_no_defect": "In28 Ga14 Zn28 O91", "side_Å": 12.74, "film's_density_g/cm³": 6.03}, "charge": "+1", "hydrogen_is": "a hydroxyl", "atoms_within_4_Å_of_the_defect_or_described_below,_by_their_numbers_in_this_cell,_xyz_in_Å": "H 161: 0.00 0.00 0.00; O 145: 0.18 -0.96 -0.22; O 75: -0.42 1.55 0.34; In 27: -1.79 0.71 1.75; Zn 60: 0.06 -1.38 -2.27; In 20: 2.34 -1.26 0.03; In 24: -1.48 -2.26 0.39; In 16: -0.57 1.93 -1.90; O 136: 2.74 0.79 -0.22; In 0: 1.53 2.38 0.50; O 88: 0.46 0.37 -2.94; O 93: -1.15 -1.45 2.37; O 106: -2.96 -0.70 0.65; O 100: 1.30 0.10 2.98; O 105: -2.45 1.04 -2.02; O 80: -1.43 -2.52 -1.87; O 127: 2.04 -1.78 -2.19; O 140: 1.88 -2.47 1.68; Zn 45: -3.47 -0.22 -1.11; O 137: 1.19 3.10 -1.61; In 6: 0.69 -1.96 3.26", "atoms": [{"line": "O 1s of atom 145", "is": "a hydroxyl's O", "neighbours_(and_how_many_O_each_metal_has)": "Zn at 2.09 Å (4 O), In at 2.19 Å (6 O), In at 2.20 Å (6 O); H at 0.998 Å", "from_the_defect_Å": 1.0, "in_the_perfect_film": "Zn at 2.00 Å (4 O), In at 2.09 Å (6 O), In at 2.10 Å (5 O)", "moved_from_there_Å": 0.12, "initial-state_shift_in_r²SCAN_eV": 0.57, "of_which_the_change_from_the_perfect_film_eV": 1.39, "shift_with_the_hole_eV": {"r²SCAN": 1.1, "LAK": 1.24, "HSE06": 1.12}}, {"line": "Zn 2p of atom 60", "is": "the most changed metal within 4 Å", "neighbours": "O at 1.92, 1.92, 2.02 and 2.09 Å; nearest metal Zn at 2.98 Å", "from_the_defect_Å": 2.65, "in_the_perfect_film": "O at 1.93, 1.94, 2.00 and 2.05 Å; nearest metal Zn at 3.01 Å", "moved_from_there_Å": 0.11, "initial-state_shift_in_r²SCAN_eV": 0.27, "of_which_the_change_from_the_perfect_film_eV": 0.42, "shift_with_the_hole_eV": {"r²SCAN": 0.16, "LAK": 0.15, "HSE06": 0.18}}], "other_atoms_within_4_Å": {"columns": "the atom (and its neighbours), its distance from the defect in Å, its initial-state shift in r²SCAN, and the change in that from the perfect film, in eV", "rows": ["O 75 (In3) 1.64 0.45 0.35", "In 27 (5 O) 2.60 0.34 0.09", "In 20 (6 O, was 5 O) 2.66 0.09 0.26", "In 24 (6 O) 2.73 -0.13 0.32", "In 16 (6 O) 2.77 -0.14 0.02", "O 136 (In3) 2.86 0.30 0.10", "In 0 (5 O) 2.87 0.64 0.13", "O 88 (In2GaZn) 3.00 0.08 0.13", "O 93 (In3Zn) 3.01 -0.22 0.11", "O 106 (In3Zn) 3.11 0.09 0.14", "O 100 (InGaZn) 3.25 -0.05 0.01", "O 105 (In2Zn) 3.34 -0.20 0.04", "O 80 (In2Zn2) 3.45 0.51 0.23", "O 127 (In3Zn) 3.48 -0.01 0.14", "O 140 (In2Zn) 3.53 -0.41 0.09", "Zn 45 (3 O) 3.65 0.30 0.05", "O 137 (In3Ga) 3.69 -0.02 0.10", "In 6 (5 O) 3.86 -0.43 0.08"]}, "initial-state_shifts_in_r²SCAN_of_the_cell's_90_O_other_than_a_hydroxyl's": {"mean_change_from_the_perfect_film_of_the_11_within_4_Å_eV": 0.13, "greatest_eV": {"here": 1.14, "at_the_same_sites_in_the_perfect_film": 1.14}, "number_over_+0.8_eV": {"here": 2, "at_the_same_sites_in_the_perfect_film": 1}}, "rough_addition_to_the_shifts_beside_the_defect_if_it_were_alone,_with_no_background_or_free_carriers,_as_a_point_charge_in_the_film's_calculated_static_permittivity_eV": 0.2, "mean_seconds_for_one_hole_on_16_vCPUs,_with_the_last_two_starting_from_r²SCAN's_orbitals": {"the start in PBEsol": 218, "r²SCAN": 409, "LAK": 500, "HSE06": 2225}, "run_times": ["r²SCAN ground state, with core levels and field gradients, in VASP, 2 runs (161 to 162 atoms): 555 to 818 s each on 16 vCPUs (AMD EPYC, Intel Xeon).", "single points with a core hole in r²SCAN, then LAK, then HSE06, in VASP, 2 runs (162 atoms): 3,266 to 3,441 s each on 16 vCPUs (AMD EPYC, Intel Xeon).", "LAK ground state, with core levels and field gradients, in VASP (162 atoms): 1,927 s on 16 vCPUs (AMD EPYC).", "HSE06 ground state, with core levels and field gradients, in VASP (162 atoms): 3,045 s on 16 vCPUs (AMD EPYC)."]}